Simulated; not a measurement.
{"material": "CuPd(110) on SiO₂(001) (α-cristobalite structure)", "family": "metal films on oxides and halides", "design": {"metal": "CuPd(110)", "substrate": "cristobalite-SiO2(001)"}, "interface": "CuPd(110) on SiO₂(001) (α-cristobalite structure)", "metal_structure": "caesium chloride", "model": "A clean film on a clean face, at 0 K. It is strained to a common cell with at least six of its atoms to a layer, and never to a smaller one or a multiple of that, even where the two lattices match, so it usually meets the face at many different sites. The work of adhesion is the work to part them, or twice the metal's surface energy if that is less. The contact angle follows from it by the Young–Dupré equation.", "method": "r²SCAN+rVV10 with PAW at 450 eV, in the DFT code. The learned potential PET-MAD searched for the face's reconstruction and the film's placing, and DFT relaxed the lowest that it found, with the ceramic's lower half held and the film's outer layers rigid. There is no dipole correction. The ceramic's surface energy is that of the lowest reconstruction that PET-MAD found in short searches of the face's smallest cell and of larger ones, by r²SCAN+rVV10, with its own PAW datasets and a smooth cutoff centred on 540 eV. It was relaxed on the slab's top, and the underside's share was taken off, so that the value is for a slab with it on both faces. A longer search might lower it. Each material's crystal, the ceramic's surface energy, the metal's and an insulator's band edges were calculated once beforehand, and aren't among this design's timed runs. The crystals and edges are from the DFT code, and a surface energy whose method isn't given above is from the DFT code.", "check_against_measurements": {"summary": "The work of adhesion was compared with published wetting, mostly read at second hand (Harding 1970, Ogino 1973, Li 1992, Gladkikh 2015, and others). Nearly all is of liquid drops, whose works were divided by 0.78, the median ratio of the liquids' measured tensions to the calculated surface energies. On 46 pairs, changes were 0.73 J/m² off, against 0.84 for predicting none, but changes of substrate alone were no better than predicting none, and Fe, Co and Ni on silica came out about 1 J/m² too low. So the least change is supported only for a change of metal. A single contact angle, fitted to all pairs, does better, at 0.60. Pairs that reacted in the laboratory were left out, though some are allowed here, such as Ti on MgO. The angle was not scored, and the height and the barrier are unchecked. Three pairs that were found later, on Y₂O₃ and BaTiO₃, were missed by 0.4 to 0.6 J/m², and leave those figures nearly as they are. Only 16 of the listed crystals were compared, so the rest are unchecked, as are films of Sb, Bi and compounds.", "properties": {"work of adhesion": {"bar": "missed, with an error in a change of 0.73 J/m² where at most 0.45 was allowed, and 73% of signs right where 80% were needed", "least_change_taken_as_resolved": "0.8 J/m²"}}, "failed": {"a work of adhesion's change between two substrates": "an error in a change of 0.68 J/m², against a bar of 0.45 and 0.60 for predicting no change"}}, "warnings": ["The film is perfectly ordered, and none of its elements is let gather at a face. Its contact angle is only formal."], "caution": "Some of these results are doubtful; see the notes after them.", "work_of_adhesion_J_per_m2": null, "work_to_part_J_per_m2": null, "work_to_part_before_sides_relax_J_per_m2": null, "work_to_part_by_PET_MAD_J_per_m2": null, "given_back_as_sides_relax_J_per_m2": null, "contact_angle_degrees": null, "metal_surface_energy_J_per_m2": 1.95, "ceramic_surface_energy_mean_of_both_faces_J_per_m2": 0.92, "first_layer_above_highest_ceramic_atom_angstrom": 1.77, "first_layer_to_nearest_ceramic_atom": {"Cu–O": {"least_angstrom": 1.89, "mean_angstrom": 2.3, "film_atoms": 6, "film_atoms_near_the_least": 3, "near_means_within_angstrom": 0.35}, "Cu–Si": {"least_angstrom": 2.28, "mean_angstrom": 2.77, "film_atoms": 6, "film_atoms_near_the_least": 2, "near_means_within_angstrom": 0.35}, "Pd–O": {"least_angstrom": 2.25, "mean_angstrom": 2.64, "film_atoms": 6, "film_atoms_near_the_least": 3, "near_means_within_angstrom": 0.35}, "Pd–Si": {"least_angstrom": 2.3, "mean_angstrom": 2.79, "film_atoms": 6, "film_atoms_near_the_least": 2, "near_means_within_angstrom": 0.35}}, "in_the_top_angstrom_of_a_cell_of_the_bare_face": "2 O and 1 Si, for the reconstruction under the film", "area_angstrom2": 71.9, "film_principal_strains": [0.0111, -0.0468], "angle_as_laid_between_film_shortest_in_plane_bond_and_face_shortest_repeat_degrees": 0.0, "k_mesh": [5, 2, 1], "electron_barrier_with_HSE06_edges_eV": 3.64, "ceramic_HSE06_gap_on_its_mesh_eV": 7.63, "barrier_range_over_the_middle_atoms_eV": 0.24, "barrier_definition": "The bulk's HSE06 conduction edge, lined up on the electrostatic potential at the slab's middle atoms, less the slab's r²SCAN+rVV10 Fermi level. The range is the span of those atoms' line-ups. That span is between single sites of a thin, relaxed slab, and isn't the mean's error. In 173 test designs the innermost atoms alone moved the mean by at most about 0.25 eV.", "bulk_HSE06_and_r2SCAN_edges_seconds_on_16_CPUs": 22, "crystals": ["SiO₂ is indexed in P41212, with a = 4.897 Å, c = 6.746 Å, as DFT relaxed it. It started from the Crystallography Open Database's entry 9009686, which PET-MAD relaxed first.", "CuPd is indexed in Pm-3m, with a = 2.966 Å, as DFT relaxed it. It started from the Crystallography Open Database's entry 9008813, which PET-MAD relaxed first."], "structure_relaxed_by_PET_MAD": {"cell_angstrom": [[4.897, 0.0, 0.0], [0.0, 14.691, 0.0], [0.0, 0.0, 31.742]], "elements": ["O", "O", "O", "Si", "Si", "Si", "O", "O", "O", "O", "O", "O", "Si", "Si", "Si", "O", "O", "O", "O", "O", "O", "Si", "Si", "Si", "O", "O", "O", "O", "O", "O", "Si", "Si", "Si", "O", "O", "O", "O", "O", "O", "Si", "Si", "Si", "O", "O", "O", "O", "O", "O", "Si", "Si", "Si", "O", "O", "O", "O", "O", "O", "Si", "Si", "Si", "O", "O", "O", "O", "O", "O", "Si", "Si", "Si", "O", "O", "O", "Pd", "Pd", "Pd", "Pd", "Pd", "Pd", "Cu", "Cu", "Cu", "Cu", "Cu", "Cu", "Pd", "Pd", "Pd", "Pd", "Pd", "Pd", "Cu", "Cu", "Cu", "Cu", "Cu", "Cu", "Pd", "Pd", "Pd", "Pd", "Pd", "Pd", "Cu", "Cu", "Cu", "Cu", "Cu", "Cu", "Pd", "Pd", "Pd", "Pd", "Pd", "Pd", "Cu", "Cu", "Cu", "Cu", "Cu", "Cu"], "positions_angstrom": [[1.147, 1.602, 5.5], [1.147, 6.499, 5.5], [1.147, 11.396, 5.5], [1.541, 2.886, 6.191], [1.541, 7.783, 6.191], [1.541, 12.68, 6.191], [3.012, 3.51, 6.319], [3.012, 8.407, 6.319], [3.012, 13.304, 6.319], [0.602, 3.776, 7.143], [0.602, 8.673, 7.143], [0.602, 13.57, 7.143], [3.949, 3.969, 7.555], [3.949, 8.866, 7.555], [3.949, 13.763, 7.555], [3.718, 0.605, 7.981], [3.718, 5.502, 7.981], [3.718, 10.399, 7.981], [3.603, 3.058, 8.854], [3.603, 7.955, 8.854], [3.603, 12.852, 8.854], [3.369, 1.516, 9.265], [3.369, 6.412, 9.265], [3.369, 11.31, 9.265], [1.819, 1.313, 9.672], [1.819, 6.21, 9.672], [1.819, 11.106, 9.672], [4.269, 1.137, 10.552], [4.269, 6.034, 10.552], [4.269, 10.931, 10.552], [0.919, 0.921, 10.955], [0.919, 5.818, 10.955], [0.919, 10.715, 10.955], [1.147, 4.272, 11.356], [1.147, 9.169, 11.356], [1.147, 14.066, 11.356], [1.26, 1.831, 12.248], [1.311, 6.723, 12.234], [1.29, 11.617, 12.242], [1.502, 3.374, 12.655], [1.489, 8.269, 12.658], [1.505, 13.164, 12.648], [3.038, 3.528, 13.127], [3.008, 8.566, 13.108], [3.044, 13.398, 13.069], [0.596, 3.829, 13.91], [0.557, 8.561, 13.946], [0.594, 13.527, 13.931], [3.959, 3.948, 14.384], [3.933, 8.836, 14.4], [3.951, 13.754, 14.353], [3.736, 0.601, 14.79], [3.599, 5.461, 14.818], [3.843, 10.37, 14.893], [3.776, 3.027, 15.7], [3.473, 7.912, 15.647], [3.567, 12.847, 15.632], [3.522, 1.495, 16.115], [3.223, 6.385, 16.083], [3.444, 11.324, 16.128], [2.008, 1.404, 16.66], [1.702, 6.16, 16.582], [1.941, 10.996, 16.604], [4.48, 0.954, 17.321], [4.135, 5.999, 17.373], [4.406, 11.105, 17.423], [1.123, 0.732, 17.829], [0.771, 5.587, 17.779], [0.991, 10.526, 17.826], [0.925, 4.005, 18.064], [0.9, 8.934, 18.065], [1.579, 13.896, 18.102], [5.386, 13.628, 19.993], [6.795, 25.887, 19.871], [3.87, 16.026, 19.831], [5.728, 20.975, 19.98], [7.234, 18.586, 19.882], [4.236, 23.403, 19.907], [6.316, 16.184, 19.973], [7.857, 13.548, 19.53], [4.771, 18.478, 19.755], [6.718, 23.292, 19.713], [8.171, 21.009, 19.691], [4.321, 25.982, 19.792], [7.218, 14.86, 21.976], [3.858, 12.508, 21.961], [5.564, 17.39, 22.047], [7.308, 22.274, 21.944], [3.981, 19.768, 21.927], [5.566, 24.679, 22.012], [4.762, 14.956, 22.044], [6.312, 12.439, 22.079], [8.02, 17.319, 21.95], [4.843, 22.215, 22.078], [6.446, 19.799, 22.089], [8.02, 24.726, 21.901], [5.601, 13.693, 24.145], [7.233, 25.935, 24.145], [3.969, 16.141, 24.145], [5.601, 21.038, 24.145], [7.233, 18.59, 24.145], [3.969, 23.487, 24.145], [6.417, 16.141, 24.145], [8.05, 13.693, 24.145], [4.785, 18.59, 24.145], [6.417, 23.487, 24.145], [8.05, 21.038, 24.145], [4.785, 25.935, 24.145], [7.233, 14.917, 26.242], [3.969, 12.469, 26.242], [5.601, 17.366, 26.242], [7.233, 22.263, 26.242], [3.969, 19.814, 26.242], [5.601, 24.711, 26.242], [4.785, 14.917, 26.242], [6.417, 12.469, 26.242], [8.05, 17.366, 26.242], [4.785, 22.262, 26.242], [6.417, 19.814, 26.242], [8.05, 24.711, 26.242]]}, "structure_relaxed_by_DFT": {"cell_angstrom": [[4.897, 0.0, 0.0], [0.0, 14.691, 0.0], [0.0, 0.0, 31.742]], "elements": ["O", "O", "O", "Si", "Si", "Si", "O", "O", "O", "O", "O", "O", "Si", "Si", "Si", "O", "O", "O", "O", "O", "O", "Si", "Si", "Si", "O", "O", "O", "O", "O", "O", "Si", "Si", "Si", "O", "O", "O", "O", "O", "O", "Si", "Si", "Si", "O", "O", "O", "O", "O", "O", "Si", "Si", "Si", "O", "O", "O", "O", "O", "O", "Si", "Si", "Si", "O", "O", "O", "O", "O", "O", "Si", "Si", "Si", "O", "O", "O", "Pd", "Pd", "Pd", "Pd", "Pd", "Pd", "Cu", "Cu", "Cu", "Cu", "Cu", "Cu", "Pd", "Pd", "Pd", "Pd", "Pd", "Pd", "Cu", "Cu", "Cu", "Cu", "Cu", "Cu", "Pd", "Pd", "Pd", "Pd", "Pd", "Pd", "Cu", "Cu", "Cu", "Cu", "Cu", "Cu", "Pd", "Pd", "Pd", "Pd", "Pd", "Pd", "Cu", "Cu", "Cu", "Cu", "Cu", "Cu"], "positions_angstrom": [[1.147, 1.602, 5.5], [1.147, 6.499, 5.5], [1.147, 11.396, 5.5], [1.541, 2.886, 6.191], [1.541, 7.783, 6.191], [1.541, 12.68, 6.191], [3.012, 3.51, 6.319], [3.012, 8.407, 6.319], [3.012, 13.304, 6.319], [0.602, 3.776, 7.143], [0.602, 8.673, 7.143], [0.602, 13.57, 7.143], [3.949, 3.969, 7.555], [3.949, 8.866, 7.555], [3.949, 13.763, 7.555], [3.718, 0.605, 7.981], [3.718, 5.502, 7.981], [3.718, 10.399, 7.981], [3.603, 3.058, 8.854], [3.603, 7.955, 8.854], [3.603, 12.852, 8.854], [3.369, 1.516, 9.265], [3.369, 6.412, 9.265], [3.369, 11.31, 9.265], [1.819, 1.313, 9.672], [1.819, 6.21, 9.672], [1.819, 11.106, 9.672], [4.269, 1.137, 10.552], [4.269, 6.034, 10.552], [4.269, 10.931, 10.552], [0.919, 0.921, 10.955], [0.919, 5.818, 10.955], [0.919, 10.715, 10.955], [1.147, 4.272, 11.356], [1.147, 9.169, 11.356], [1.147, 14.066, 11.356], [1.269, 1.834, 12.242], [1.314, 6.724, 12.23], [1.296, 11.618, 12.237], [1.525, 3.376, 12.654], [1.488, 8.27, 12.663], [1.518, 13.164, 12.648], [3.067, 3.523, 13.111], [3.009, 8.57, 13.099], [3.063, 13.398, 13.043], [0.626, 3.848, 13.903], [0.552, 8.56, 13.945], [0.61, 13.527, 13.931], [3.984, 3.951, 14.376], [3.926, 8.838, 14.404], [3.96, 13.755, 14.34], [3.746, 0.607, 14.754], [3.611, 5.463, 14.8], [3.839, 10.373, 14.886], [3.825, 3.024, 15.683], [3.447, 7.908, 15.634], [3.551, 12.849, 15.605], [3.58, 1.489, 16.101], [3.218, 6.376, 16.075], [3.433, 11.331, 16.123], [2.075, 1.426, 16.661], [1.698, 6.118, 16.556], [1.931, 10.994, 16.585], [4.562, 0.916, 17.262], [4.138, 6.012, 17.355], [4.406, 11.132, 17.403], [1.199, 0.692, 17.811], [0.765, 5.555, 17.766], [0.978, 10.519, 17.812], [0.861, 3.959, 17.997], [0.855, 8.915, 17.97], [1.702, 13.858, 18.002], [5.414, 13.639, 19.906], [6.865, 25.866, 19.831], [3.801, 16.026, 19.78], [5.711, 20.984, 19.94], [7.199, 18.598, 19.814], [4.241, 23.404, 19.85], [6.248, 16.196, 19.936], [7.874, 13.532, 19.48], [4.735, 18.494, 19.682], [6.735, 23.258, 19.551], [8.155, 21.012, 19.64], [4.411, 25.972, 19.827], [7.178, 14.874, 21.908], [3.788, 12.526, 21.883], [5.521, 17.399, 21.972], [7.281, 22.289, 21.848], [3.962, 19.776, 21.844], [5.584, 24.675, 21.935], [4.724, 14.944, 21.964], [6.237, 12.441, 22.007], [7.976, 17.335, 21.896], [4.809, 22.221, 22.018], [6.435, 19.806, 22.024], [8.044, 24.722, 21.866], [5.578, 13.702, 24.062], [7.21, 25.944, 24.062], [3.946, 16.151, 24.062], [5.578, 21.048, 24.062], [7.21, 18.599, 24.062], [3.946, 23.496, 24.062], [6.394, 16.151, 24.062], [8.026, 13.702, 24.062], [4.762, 18.599, 24.062], [6.394, 23.496, 24.062], [8.026, 21.047, 24.062], [4.762, 25.944, 24.062], [7.21, 14.926, 26.159], [3.946, 12.478, 26.159], [5.578, 17.375, 26.159], [7.21, 22.272, 26.159], [3.946, 19.823, 26.159], [5.578, 24.72, 26.159], [4.762, 14.926, 26.16], [6.394, 12.478, 26.16], [8.026, 17.375, 26.16], [4.762, 22.272, 26.16], [6.394, 19.823, 26.16], [8.026, 24.72, 26.16]]}, "notes_on_the_results": {"warnings": ["The film wasn't laid on the reconstruction whose surface energy is given, but on a costlier one. On the lower one its height, its structure and any barrier could differ a good deal."], "why_null": "Values of work_of_adhesion_J_per_m2, work_to_part_J_per_m2, work_to_part_before_sides_relax_J_per_m2, work_to_part_by_PET_MAD_J_per_m2, given_back_as_sides_relax_J_per_m2 and contact_angle_degrees that aren't known to be sound are left out."}, "run_times": ["search of a film's placings with PET-MAD (120 atoms): 165 s on 16 vCPUs (AMD EPYC).", "r²SCAN+rVV10 relaxation of a slab, 5 runs (48 to 120 atoms): 32 to 408 s each on 16 vCPUs (AMD EPYC, Intel Xeon).", "r²SCAN+rVV10 levels of a slab (120 atoms): 71 s on 16 vCPUs (AMD EPYC)."]}